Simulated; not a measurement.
{"formula": "TiTaAl", "space_group": "Pnma", "property": "relaxed structure and formation energy", "method": {"name": "r²SCAN", "program": "dft", "known_error": "On alloys and other crystals with few anions or none in our tests, it missed measured formation enthalpies by 0.05 eV per atom and volumes by 1.5% on average. Its competing phases and elements may have used any of our builds. Put on one zero, their energies agreed within 0.13 meV per atom in nine of ten, but about one magnetic run in fifty ended in another state."}, "notes": ["A learned potential took the relaxation's first steps, and DFT finished it. No distortion of lower symmetry was looked for, except any that an order of spins or orbitals brings, so the crystal may be unstable against one.", "The values with spin–orbit coupling rest on a further run, with no atom moved. All the others leave it out.", "The hull is built from a list of measured and predicted phases of these elements, in the same method. Most of those were relaxed by a learned potential and then loosely by DFT, which in a few left the potential's cell as it was.", "In our tests the cohesive energies of 22 transition metals missed by 0.4 eV per atom on average, and a compound carries its elements' errors in proportion.", "The states at the Fermi level are averaged over about 0.1 eV.", "The formation energy is relative to ω-Ti (lower in r²SCAN than its usual form), bcc Ta and fcc Al."], "caution": "Some of these results are doubtful; see the notes after them.", "values": {"formation_energy_eV_per_atom": -0.284, "energy_above_hull_meV_per_atom": 64, "cohesive_energy_eV_per_atom": 5.7, "band_gap_eV": 0.0, "states_at_fermi_level_per_eV_per_atom": 0.68, "unenhanced_sommerfeld_coefficient_mJ_per_K2_per_mol_of_atoms": 1.59, "density_g_per_cm3": 8.43, "volume_Å3_per_atom": 16.8, "magnetic_order": "none", "formation_energy_with_spin_orbit_eV_per_atom": -0.284, "band_gap_with_spin_orbit_eV": 0.0, "states_at_fermi_level_with_spin_orbit_per_eV_per_atom": 0.67, "dimensions_of_bonding": 3, "is_polar": false, "nearest_neighbours_Å": {"Ta–Al": 2.74, "Ti–Al": 2.75}, "neighbours": {"Ti": "5 Al (2 at 2.75 and 3 at 2.86 Å), 7 Ta at 2.84 to 3.59 Å and 2 Ti at 2.86 Å", "Ta": "5 Al at 2.74 to 2.99 Å, 2 Ta at 2.81 Å and 7 Ti at 2.84 to 3.59 Å", "Al": "5 Ta at 2.74 to 2.99 Å, 5 Ti (2 at 2.75 and 3 at 2.86 Å) and 2 Al at 3.17 Å [anticuboctahedron]"}, "lowest_mixture_of_other_formulas": [{"formula": "Ti3TaAl2", "space_group": "P-3m1", "share_of_atoms": 0.667, "formation_energy_eV_per_atom": -0.342, "structure_is_by_analogy": true}, {"formula": "Ta2Al", "space_group": "P4_2/mnm", "share_of_atoms": 0.333, "formation_energy_eV_per_atom": -0.302, "structure_is_from": "the Materials Project"}], "energy_above_that_mixture_meV_per_atom": 44}, "structure": {"cell": {"a": 5.335, "b": 4.487, "c": 8.423}, "sites": [["Ti", "4c", 0.1129, 0.25, 0.1882], ["Ta", "4c", 0.1538, 0.25, 0.5243], ["Al", "4c", 0.1789, 0.25, 0.8513]], "relaxed_in": "r²SCAN", "before_relaxation": {"source": "a calculated one from the Open Quantum Materials Database", "space_group": "Pnma", "cell": {"a": 5.342, "b": 4.502, "c": 8.441}, "sites": [["Ti", "4c", 0.1154, 0.25, 0.1882], ["Ta", "4c", 0.1538, 0.25, 0.5241], ["Al", "4c", 0.1762, 0.25, 0.8515]]}}, "notes_on_the_results": {"notes": ["The crystal lies 64 meV per atom above another structure of this formula, one built by analogy with a form of TiTaGa, in space group P6_3/mmc. That structure has a formation energy of −0.349 eV per atom and 16.5 Å³ per atom, and is listed with 6 atoms in its primitive cell. On its own mesh of k-points, that structure's gap is zero in r²SCAN.", "The relaxed crystal is itself among the listed phases, one from OQMD.", "No lower state came from starting with parallel or opposed spins."]}, "run_times": {"relaxation_and_ground_state": ["The learned potential PET-MAD, first guess at the structure, which DFT may not use (12 atoms): 11 s on 4 vCPUs (AMD EPYC).", "r²SCAN single point, 8 runs (12 atoms): from 9 s (180 k-points, light settings) to 57 s (180 k-points, spin-polarised, light settings) on 4 vCPUs (Intel Xeon), summing to 3.9 min.", "r²SCAN single point, 4 runs: from 9 s (12 atoms, 450 k-points) to 35 s (24 atoms, 96 k-points, spin-polarised, light settings) on 16 vCPUs (Intel Xeon), summing to 93 s.", "r²SCAN relaxation (12 atoms, 180 k-points, 7 steps): 13 s on 16 vCPUs (Intel Xeon).", "r²SCAN single point with band energies (12 atoms, 240 k-points, bands at 212 k-points): 12 s on 16 vCPUs (Intel Xeon).", "r²SCAN single point with density of states (12 atoms, 108 k-points, 864-point k-mesh for the density of states): 11 s on 16 vCPUs (Intel Xeon).", "r²SCAN+SOC single point with density of states (12 atoms, 108 k-points, 864-point k-mesh for the density of states): 35 s on 16 vCPUs (Intel Xeon).", "Together these used 60 vCPU-minutes."]}}